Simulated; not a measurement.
{"material": "amorphous SiO₂/largely crystalline HfO₂ with an oxide layer of 75% Ca and 25% Sn", "family": "dipole layers between amorphous silica and largely crystalline hafnia", "design": {"dopant": "Sn", "codopant": "Ca", "share": 75}, "added_cations_1e14_per_cm2": {"Ca": 5.44, "Sn": 1.81}, "method": "Learned potentials made this structure. NEP89 quenched the two films, and PET-MAD relaxed them, and then, with every mass set to 25 u, melted the middle of the stack at 5000 K, held it at 3200 K for 4.5 ps, cooled it to 1400 K in 9 ps and then to 100 K, and relaxed it. r²SCAN at 500 eV (PAW, Γ point, dipole correction) then relaxed it for up to 12 steps, towards 0.12 eV/Å. Atoms tagged 0 stayed where the potentials put them, and those tagged 2 moved as one body. The undoped stacks' and crystalline oxides' values were calculated beforehand in the DFT code, with the same PAW files. A threshold shift is the vacuum step of a blank, which is the same stack with a layer of HfO₂, less this stack's.", "check_against_measurements": "This method missed its check: for six elements, differences between mean shifts were 0.32 V off, where 0.25 was allowed and predicting no change gives 0.44. That supports a large change's direction, and not its size. The other quantities are unchecked. No measured shift was compared for Ca. No measured shift was compared for Sn.", "limits": "There is no silicon channel, gate metal or fixed charge, and the layer was put at the interface by hand. The potentials have no explicit long-range electrostatics. PET-MAD's energies favour large dipoles more than r²SCAN's do, so it probably exaggerates differences between layers. The slab's free faces can set its gap. The melt's height is fixed by an assumed volume for each oxide, which the added thickness mostly repeats.", "note": "This is one small glass. Its step scatters from glass to glass by 0.6 to 1.2 V, depending on the layer, so only the mean of many is a prediction. A state's shares are as the DFT code divides it among the atoms, and another division would give other shares.", "zero_of_the_shifts": "The blank only adds HfO₂ to HfO₂, which should shift nothing, yet its vacuum step lies 0.26 ± 0.05 V from that of the stack with no layer, for an unknown cause. So the zero of these shifts is unsure by about that much, and those from the blank were mostly more negative than the measured ones.", "threshold_shift_of_all_cells_V": {"mean": -0.666, "standard_error": 0.08, "cells": 123, "mean_from_the_stack_with_no_layer": -0.394}, "r2SCAN": {"vacuum_step_hafnia_less_silica_eV": -1.108, "slab_gap_eV": 3.774, "highest_filled_state_shares": {"Si": 0.05, "O": 0.94, "Hf": 0.0, "Ca": 0.01, "Sn": 0.0}, "lowest_empty_state_shares": {"Si": 0.0, "O": 0.56, "Hf": 0.16, "Ca": 0.04, "Sn": 0.23}, "threshold_shift_V": -0.744, "largest_force_left_eV_per_angstrom": 0.06, "dopants": {"Ca": {"effective_coordination_number": 5.04, "oxygen_bond_angstrom": 2.354, "share_of_its_oxygens_on_Si": 0.36, "share_of_its_oxygens_on_Hf": 0.71}, "Sn": {"effective_coordination_number": 5.13, "oxygen_bond_angstrom": 2.04, "share_of_its_oxygens_on_Si": 0.11, "share_of_its_oxygens_on_Hf": 0.89}}, "Si_O_Si_bridges": 44, "oxygens_on_one_Si": 8, "O_O_bonds": 0}, "structure_from_the_learned_potentials": {"cell_angstrom": [10.5, 10.5, 29.0], "elements": "Si Si Si O O O O O Si O O O O O O O O O Si O Si O O O Si O O O O O Si O Si O O Si Si O Si Si Si O O O Si O O O Si O O Si O Si Si O O O O O O O O Si O O O Si Si O Si Si Hf O O Hf Hf O Hf O O O O O O Hf O Hf O Hf Hf O O Hf Hf O O O O Hf O O Hf O O O O Hf Hf Hf O Hf O O O O O Hf O O O O O Hf O Hf Hf O Hf O O O Hf O Hf O O O O O Hf O O O O O Ca O O O O Sn Ca O O O Ca O Sn Ca Ca Ca", "tags": "101000110010010110110100101010110101100011110110011011010001100101011000122122212221121222221212122211121121112211112121112121221111222221211121111111111111111111", "positions_angstrom": [[6.248, 9.353, 10.775], [5.356, 6.507, 5.986], [5.54, 1.668, 9.34], [4.18, 5.397, 5.825], [1.628, 4.806, 5.753], [1.114, 8.47, 7.92], [3.729, 0.964, 12.322], [8.589, 3.275, 11.913], [8.049, 5.33, 6.197], [6.78, 2.412, 8.65], [1.749, 1.145, 10.338], [6.089, 2.103, 6.133], [2.906, 4.525, 8.049], [1.339, 2.219, 12.652], [0.042, 10.028, 6.121], [8.726, 4.906, 9.584], [5.568, 5.035, 12.232], [6.75, 5.894, 5.392], [3.075, 5.564, 9.277], [0.872, 3.398, 18.475], [1.043, 8.726, 6.327], [5.585, 8.171, 9.847], [2.514, 9.02, 5.768], [9.442, 9.755, 8.454], [0.324, 1.679, 9.717], [4.476, 9.098, 7.672], [1.738, 10.01, 12.53], [7.927, 3.803, 6.706], [0.946, 8.586, 14.537], [8.487, 1.21, 6.903], [9.396, 4.104, 10.843], [0.086, 3.229, 10.058], [0.017, 8.71, 9.077], [1.144, 7.434, 12.289], [3.513, 2.834, 6.112], [9.364, 9.923, 11.145], [5.918, 4.989, 13.839], [0.571, 7.324, 5.667], [4.574, 1.642, 6.485], [4.758, 7.742, 8.506], [2.206, 0.971, 11.902], [7.909, 9.33, 10.797], [6.165, 3.389, 14.042], [5.922, 0.294, 10.063], [0.358, 5.767, 6.106], [9.697, 9.481, 12.698], [9.603, 0.944, 10.611], [5.62, 6.753, 7.568], [9.351, 6.058, 8.632], [1.949, 5.69, 10.444], [4.258, 8.113, 15.525], [4.083, 9.208, 6.091], [4.494, 5.132, 9.926], [1.091, 5.893, 11.815], [9.804, 0.37, 7.325], [9.744, 7.352, 9.453], [4.896, 7.964, 5.366], [0.142, 5.61, 7.727], [4.504, 1.344, 8.09], [6.878, 6.174, 14.393], [5.336, 2.705, 10.618], [0.369, 1.413, 8.029], [4.37, 0.25, 5.667], [4.765, 4.139, 11.149], [9.456, 5.36, 5.371], [3.335, 3.676, 11.725], [3.315, 7.041, 8.672], [0.678, 8.838, 12.984], [2.356, 3.489, 12.967], [8.207, 6.273, 7.518], [3.06, 4.377, 6.425], [7.349, 2.369, 7.114], [2.688, 2.348, 18.312], [9.94, 5.172, 23.577], [6.444, 7.979, 23.633], [8.085, 5.248, 19.428], [1.194, 9.13, 23.202], [9.942, 10.422, 23.579], [8.191, 3.879, 23.206], [8.088, 0.999, 17.394], [1.192, 7.66, 21.811], [1.191, 5.136, 21.619], [2.941, 5.172, 23.573], [6.059, 3.294, 16.916], [8.586, 3.408, 18.488], [2.942, 1.296, 22.103], [9.502, 8.904, 16.468], [8.194, 9.129, 23.206], [6.439, 2.729, 23.634], [6.441, 1.293, 22.108], [1.192, 3.88, 23.201], [8.19, 2.408, 21.82], [4.96, 6.164, 17.662], [2.943, 6.546, 22.103], [6.814, 2.38, 18.406], [4.7, 10.385, 21.621], [9.992, 5.896, 19.934], [2.943, 7.982, 23.629], [4.698, 5.136, 21.621], [4.692, 3.88, 23.204], [10.263, 3.432, 15.865], [1.128, 6.129, 17.71], [1.367, 5.082, 19.49], [8.193, 7.659, 21.817], [1.171, 0.929, 17.772], [1.295, 8.798, 17.643], [8.191, 5.133, 21.623], [8.174, 10.298, 15.704], [5.76, 6.938, 15.958], [4.731, 2.978, 15.512], [4.695, 7.66, 21.815], [9.94, 1.294, 22.106], [10.117, 0.826, 15.638], [10.011, 0.948, 19.927], [7.916, 0.798, 14.079], [5.015, 9.1, 18.14], [8.191, 10.384, 21.624], [4.725, 10.047, 16.346], [6.442, 5.17, 23.58], [10.02, 8.72, 19.462], [5.238, 1.029, 15.093], [2.983, 6.342, 19.925], [1.19, 10.385, 21.619], [9.992, 2.272, 17.383], [9.945, 7.981, 23.629], [4.45, 10.371, 19.547], [4.696, 9.13, 23.204], [1.19, 2.409, 21.812], [1.032, 10.104, 19.499], [3.198, 3.899, 19.496], [2.85, 9.178, 19.716], [4.719, 5.247, 14.97], [6.444, 6.543, 22.107], [4.693, 2.41, 21.814], [9.941, 6.545, 22.105], [6.443, 10.42, 23.582], [2.944, 10.422, 23.572], [6.465, 6.404, 20.016], [2.94, 2.732, 23.627], [6.345, 0.937, 19.852], [4.798, 5.246, 19.469], [2.868, 1.175, 19.996], [9.942, 2.731, 23.631], [8.371, 6.484, 17.868], [1.601, 4.951, 13.093], [10.111, 5.375, 11.606], [6.081, 1.324, 12.837], [2.871, 10.348, 15.636], [4.413, 1.125, 17.84], [6.614, 9.011, 15.941], [5.691, 9.411, 12.262], [0.972, 9.928, 16.045], [9.482, 2.4, 13.815], [2.989, 3.219, 14.375], [6.326, 3.918, 19.588], [3.224, 3.469, 16.811], [3.164, 7.662, 18.061], [0.278, 9.276, 10.529], [10.092, 7.513, 17.859], [1.641, 4.656, 15.784], [8.234, 10.041, 19.466], [3.806, 9.406, 13.442]]}, "structure_after_r2SCAN": {"cell_angstrom": [10.5, 10.5, 29.0], "elements": "Si Si Si O O O O O Si O O O O O O O O O Si O Si O O O Si O O O O O Si O Si O O Si Si O Si Si Si O O O Si O O O Si O O Si O Si Si O O O O O O O O Si O O O Si Si O Si Si Hf O O Hf Hf O Hf O O O O O O Hf O Hf O Hf Hf O O Hf Hf O O O O Hf O O Hf O O O O Hf Hf Hf O Hf O O O O O Hf O O O O O Hf O Hf Hf O Hf O O O Hf O Hf O O O O O Hf O O O O O Ca O O O O Sn Ca O O O Ca O Sn Ca Ca Ca", "tags": "101000110010010110110100101010110101100011110110011011010001100101011000122122212221121222221212122211121121112211112121112121221111222221211121111111111111111111", "positions_angstrom": [[6.306, 9.345, 10.759], [5.356, 6.507, 5.986], [5.55, 1.654, 9.335], [4.18, 5.397, 5.825], [1.628, 4.806, 5.753], [1.114, 8.47, 7.92], [3.828, 0.978, 12.224], [8.616, 3.257, 11.88], [8.049, 5.33, 6.197], [6.78, 2.412, 8.65], [1.816, 1.166, 10.27], [6.089, 2.103, 6.133], [2.906, 4.525, 8.049], [1.456, 2.224, 12.597], [0.042, 10.028, 6.121], [8.744, 4.908, 9.591], [5.703, 5.07, 12.143], [6.75, 5.894, 5.392], [3.11, 5.554, 9.269], [1.122, 3.368, 18.387], [1.043, 8.726, 6.327], [5.619, 8.174, 9.83], [2.514, 9.02, 5.768], [9.442, 9.755, 8.454], [0.366, 1.684, 9.704], [4.476, 9.098, 7.672], [1.834, 10.014, 12.423], [7.927, 3.803, 6.706], [1.234, 8.599, 14.45], [8.487, 1.21, 6.903], [9.432, 4.097, 10.829], [0.118, 3.233, 10.036], [0.017, 8.71, 9.077], [1.217, 7.411, 12.226], [3.513, 2.834, 6.112], [9.431, 9.923, 11.187], [6.122, 5.001, 13.73], [0.571, 7.324, 5.667], [4.574, 1.642, 6.485], [4.758, 7.742, 8.506], [2.304, 0.98, 11.821], [7.97, 9.357, 10.819], [6.348, 3.396, 13.912], [5.969, 0.285, 10.046], [0.358, 5.767, 6.106], [9.809, 9.439, 12.722], [9.687, 0.942, 10.651], [5.62, 6.753, 7.568], [9.351, 6.058, 8.632], [1.989, 5.646, 10.432], [4.494, 8.111, 15.459], [4.083, 9.208, 6.091], [4.556, 5.143, 9.871], [1.144, 5.86, 11.803], [9.804, 0.37, 7.325], [9.739, 7.356, 9.452], [4.896, 7.964, 5.366], [0.142, 5.61, 7.727], [4.504, 1.344, 8.09], [7.108, 6.161, 14.282], [5.385, 2.703, 10.602], [0.369, 1.413, 8.029], [4.37, 0.25, 5.667], [4.864, 4.164, 11.099], [9.456, 5.36, 5.371], [3.433, 3.736, 11.692], [3.315, 7.041, 8.672], [0.818, 8.825, 12.923], [2.472, 3.487, 12.927], [8.207, 6.273, 7.518], [3.06, 4.377, 6.425], [7.349, 2.369, 7.114], [2.944, 2.334, 18.216], [10.205, 5.13, 23.464], [6.709, 7.937, 23.519], [8.346, 5.212, 19.316], [1.459, 9.088, 23.088], [10.207, 10.38, 23.465], [8.456, 3.838, 23.093], [8.33, 0.962, 17.275], [1.457, 7.619, 21.698], [1.456, 5.094, 21.506], [3.206, 5.131, 23.46], [6.304, 3.253, 16.78], [8.826, 3.372, 18.388], [3.207, 1.255, 21.99], [9.751, 8.861, 16.348], [8.459, 9.088, 23.093], [6.704, 2.688, 23.52], [6.706, 1.252, 21.995], [1.457, 3.839, 23.088], [8.455, 2.367, 21.706], [5.231, 6.152, 17.551], [3.208, 6.505, 21.99], [7.054, 2.355, 18.282], [4.966, 10.344, 21.507], [10.253, 5.869, 19.822], [3.208, 7.941, 23.515], [4.962, 5.095, 21.508], [4.958, 3.838, 23.09], [10.469, 3.416, 15.807], [1.384, 6.108, 17.608], [1.631, 5.06, 19.386], [8.458, 7.618, 21.704], [1.431, 0.899, 17.653], [1.541, 8.774, 17.538], [8.456, 5.091, 21.51], [8.44, 10.274, 15.575], [6.012, 6.945, 15.853], [4.945, 2.983, 15.396], [4.96, 7.619, 21.702], [10.205, 1.252, 21.992], [10.36, 0.806, 15.525], [10.276, 0.915, 19.796], [8.122, 0.809, 13.981], [5.314, 9.094, 18.033], [8.456, 10.342, 21.51], [4.995, 10.049, 16.24], [6.706, 5.129, 23.467], [10.278, 8.688, 19.352], [5.435, 1.034, 14.96], [3.244, 6.322, 19.802], [1.456, 10.344, 21.506], [10.236, 2.244, 17.307], [10.21, 7.94, 23.516], [4.719, 10.355, 19.433], [4.961, 9.088, 23.09], [1.455, 2.367, 21.699], [1.301, 10.071, 19.391], [3.46, 3.876, 19.385], [3.125, 9.153, 19.583], [4.931, 5.255, 14.866], [6.708, 6.502, 21.994], [4.958, 2.369, 21.7], [10.206, 6.503, 21.992], [6.708, 10.378, 23.469], [3.208, 10.381, 23.458], [6.735, 6.374, 19.898], [3.205, 2.691, 23.514], [6.606, 0.914, 19.741], [5.056, 5.233, 19.359], [3.122, 1.144, 19.884], [10.208, 2.69, 23.517], [8.648, 6.438, 17.748], [1.681, 4.932, 13.083], [10.16, 5.346, 11.616], [6.272, 1.319, 12.743], [3.121, 10.348, 15.552], [4.663, 1.108, 17.732], [6.866, 9.011, 15.822], [5.769, 9.406, 12.25], [1.23, 9.933, 15.965], [9.614, 2.456, 13.764], [3.154, 3.201, 14.306], [6.565, 3.89, 19.454], [3.463, 3.471, 16.722], [3.43, 7.647, 17.928], [0.317, 9.268, 10.52], [10.346, 7.489, 17.744], [1.839, 4.658, 15.722], [8.491, 10.016, 19.352], [3.884, 9.447, 13.416]]}, "run_times": ["melt and quench of 2 cells with the learned potential PET-MAD, 64 runs (162 atoms): 1,901 to 6,134 s each on 4 vCPUs (AMD EPYC, Intel Xeon).", "r²SCAN relaxation, 128 runs (162 atoms): 123 to 1,045 s each on 16 vCPUs (AMD EPYC, Intel Xeon).", "HSE06 single point, 4 runs (162 atoms): 644 to 1,051 s each on 16 vCPUs (Intel Xeon)."]}